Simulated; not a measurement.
{"step": "cyclo[CCCH2CH2CCHCH2CH]* → cyclo[CCCH2CH2CCCH2CH]* + H*", "face": "Ir(111)", "about": "Part of a network of reactions for the thermal atomic layer deposition of Ir on itself. The slab was cut from the crystal at rev-vdW-DF2's lattice (a = 3.859 Å), and is 11.1 Å thick, with its lowest 67% of atoms held. In rev-vdW-DF2's tests of this slab with Cl, CO and an adatom, a finer k-mesh than the energies' moved an energy of adsorption by up to 0.02 eV (1.0%), a wider cell (where the site was the same) by 0.05 eV (2.3%), and more held layers by 0.06 eV (2.9%), where the percentages are of those energies' mean size.", "method": "Plane-wave PAW DFT in our DFT code. rev-vdW-DF2 made the structures and vibrations, from starts that learned potentials proposed, and r²SCAN+rVV10, optB88-vdW and RPBE are single points on those structures. optB88-vdW is close kin to rev-vdW-DF2, so their agreement shows little, and RPBE has no dispersion, so it binds large fragments too weakly. A star marks what is adsorbed. Each fragment is alone in its cell on a clean face, where a film that grows is crowded and rough. Energies are electronic, with no zero-point energy unless they say so. The slab is Ir96, with its lowest 64 atoms held, in a cell of 1.03 nm² by 27.5 Å, with a dipole correction. Its k-mesh is 2×2 shifted for structures and 3×3 shifted for energies, which are extrapolated from a Gaussian smearing of 0.2 eV. Each energy had a search for lower electronic states. rev-vdW-DF2's also tested for a magnet, and the other methods have spin only where it found one. Wavenumbers are with the slab held still, so by the reduced mass the stretch of a bond to one of its atoms is too low, by up to about half where that atom is much the lighter. Reactants and products are each at their lowest found, and apart, from runs that aren't among those timed here. Atoms count as bonded within 1.22 times the sum of their covalent radii plus 0.1 Å, and hollows of different stacking aren't told apart.", "search": "The learned potential PET-MAD began 18 scans and 40 guesses with the bonds half made, and refined the lowest, which it also tried at 24 other places. Another learned potential climbed from 32 copies of the lowest tops. DFT tried 1 of the lowest paths, and a lower one may exist. Moves between sites and conformers are taken to be faster than the step. One calculator jumped between all these structures, which is the likely cause of any warning on its trajectory's energy.", "known_errors": ["Against 15 barriers of small molecules on Ru, Rh, Ir and NiAl, derived from measurements (three are those of functionals that match molecular beams, one of them RPBE), the mean absolute error was 0.41 eV (46% of the mean size) in rev-vdW-DF2, 0.50 (55%) in r²SCAN+rVV10, 0.35 (39%) in optB88-vdW and 0.16 (18%) in RPBE. On average rev-vdW-DF2 put the 7 from the gas 0.56 eV (77%) too low, the 5 splittings on the surface 0.29 eV (31%) too low and the 3 recombinations 0.28 eV (22%) too high. In rev-vdW-DF2, 29 differences between them of over 0.2 eV (0.87 on average) were 58% off, and 86% had the right sign. So rev-vdW-DF2 missed our pass mark (0.2 eV and 25%, with differences under 50% off and 85% right in sign). RPBE met it. Trends between faces are barely tested. No measured case had a halogen, a precursor or a large ligand, or was on Mo or a silicide.", "A random 162 steps were searched again on PET-MAD alone, about three times as hard and from another seed. In rev-vdW-DF2 its top was over 0.1 eV lower (about 14% of a typical barrier) in 24, and that much higher in 11. Only 10 of the lower ones were converged saddles that lead to the products, and those were at most 0.5 eV lower.", "As a test of the program alone, VASP made r²SCAN+rVV10 single points on the same structures for 1099 steps of smaller fragments without spin. Its barriers differed from our DFT code's by a mean 0.004 eV (0.6% of their mean size), and by at most 0.03."], "outcome": "The top is a saddle that was converged on DFT's forces, with a negative curvature along its mode. DFT relaxations from its two sides gave the structures before and after it. Those could stop at 0.05 eV/Å, so either may be a shelf and no true minimum.", "top_above_the_reactants_eV": {"rev-vdW-DF2": 0.69, "r²SCAN+rVV10": 0.62, "optB88-vdW": 0.77, "RPBE": 0.74, "range": "0.15 eV, 21% of their mean size (0.15 eV without RPBE)"}, "reaction_energy_eV": {"rev-vdW-DF2": -0.07, "r²SCAN+rVV10": -0.18, "optB88-vdW": -0.02, "RPBE": -0.04, "range": "0.16 eV, of values near zero (0.16 eV without RPBE)", "signs": "too near zero to tell"}, "rates": {"about": "By transition-state theory, at kT/h over the highest in free energy of the top and the two sides, with no tunnelling, diffusion or count of equivalent paths. Where two fragments meet, a constant is per site, and is to be multiplied by both coverages. The adsorbate's atoms vibrate harmonically on a rigid slab, with imaginary modes and those under 50 cm⁻¹ raised to that, which understates the entropy of what is loosely bound.", "°C": [200, 300, 400], "forward": {"rev-vdW-DF2_zero_point_change_to_the_top_eV": -0.12, "rev-vdW-DF2_prefactor_over_the_top_at_300_°C_per_s": "9.3e+12", "log10_rate_constant_per_s": {"rev-vdW-DF2": [6.9, 8.0, 8.8], "r²SCAN+rVV10": [7.6, 8.6, 9.3], "optB88-vdW": [6.0, 7.3, 8.2], "RPBE": [6.3, 7.5, 8.4], "range": [1.6, 1.3, 1.1], "range_without_RPBE": [1.6, 1.3, 1.1]}}, "backward": {"rev-vdW-DF2_zero_point_change_to_the_top_eV": -0.02, "rev-vdW-DF2_prefactor_over_the_top_at_300_°C_per_s": "5.2e+12", "log10_rate_constant_per_s": {"rev-vdW-DF2": [4.8, 6.2, 7.2], "r²SCAN+rVV10": [4.3, 5.8, 6.8], "optB88-vdW": [4.5, 5.9, 6.9], "RPBE": [4.6, 6.1, 7.1], "range": [0.5, 0.4, 0.4], "range_without_RPBE": [0.5, 0.4, 0.4]}}}, "in_rev-vdW-DF2": {"apart": {"cyclo[CCCH2CH2CCHCH2CH]*": "C to 2 Ir (×3); C to 1 Ir (×2)", "cyclo[CCCH2CH2CCCH2CH]*": "C to 2 Ir (×4); C to 1 Ir", "H*": "H to 1 Ir"}, "along_the_path": {"before": {"eV_against_the_top_on_the_structures_mesh": -0.63, "parting_C10–H11_Å": 1.1, "bonded": "C to 2 Ir (×3); C to 1 Ir (×2)"}, "top": {"eV_against_the_top_on_the_structures_mesh": 0.0, "parting_C10–H11_Å": 1.39, "bonded": "C to 2 Ir (×4); H to 1 Ir; C to 1 Ir"}, "after": {"eV_against_the_top_on_the_structures_mesh": -0.54, "parting_C10–H11_Å": 2.63, "bonded": "C to 2 Ir (×4); H to 2 Ir; C to 1 Ir"}}, "at_the_top": {"bonds_to_the_slab_Å": {"C1–Ir(s)": [1.99, 2.24], "C2–Ir(s)": [2.07, 2.17], "C9–Ir(s)": [2.05, 2.21], "C10–Ir(s)": [2.09, 2.31], "H11–Ir(s)": [1.7], "C15–Ir(s)": [2.19]}, "own_bonds_Å": {"C1–C2": 1.43, "C2–C3": 1.52, "C3–C6": 1.56, "C6–C9": 1.52, "C9–C10": 1.43, "C10–H11": 1.39, "C10–C12": 1.52, "C1–C15": 1.48, "C12–C15": 1.53}, "bader_charge_e": -0.5, "bader_charges_e": {"C1": -0.22, "C2": -0.19, "C3": 0.05, "C6": 0.04, "C9": -0.19, "C10": -0.19, "C12": 0.06, "C15": -0.07}, "work_function_eV": {"clean": 5.75, "with_it": 4.39}, "d_band_centre_of_the_bonded_atoms_when_clean_eV": -2.13, "largest_move_of_a_slab_atom_Å": 0.19, "wavenumbers_cm-1": "592i 160 173 212 250 275 303 351 397 408 434 454 546 586 659 681 709 727 801 835 852 886 913 954 974 1004 1039 1075 1126 1158 1170 1199 1247 1271 1286 1313 1334 1405 1413 1440 1806 2906 2909 2937 2949 2985 2991 2996", "structure_Å": "C1 0.00 0.00 1.61; C2 -0.71 -1.23 1.76; C3 -1.55 -1.57 2.99; H4 -1.10 -1.07 3.86; H5 -1.50 -2.65 3.18; C6 -3.04 -1.16 2.81; H7 -3.46 -0.82 3.78; H8 -3.63 -2.04 2.51; C9 -3.25 -0.07 1.77; C10 -2.61 1.20 1.84; H11 -3.49 2.26 1.74; C12 -1.52 1.62 2.81; H13 -1.61 1.07 3.77; H14 -1.62 2.69 3.04; C15 -0.17 1.38 2.13; H16 0.70 1.77 2.67; Ir(s) -1.72 -0.14 0.18; Ir(s) 1.19 -0.16 0.02; Ir(s) -0.27 -2.48 0.17; Ir(s) -4.42 -0.15 0.10; Ir(s) -3.03 2.30 0.11; Ir(s) -0.21 2.26 0.13"}}, "run_times": ["a search for a fragment's poses with the learned potential PET-MAD (112 atoms): 961 s on 16 vCPUs (AMD EPYC).", "a search for a step's saddles with the learned potential PET-MAD (112 atoms): 1,182 s on 16 vCPUs (AMD EPYC).", "rev-vdW-DF2 search for a saddle and its ends in our DFT code, with the learned potential PET-MAD choosing the steps (112 atoms): 806 s on 16 vCPUs (AMD EPYC).", "rev-vdW-DF2 relaxation of a slab in our DFT code (96 atoms): 58 s on 16 vCPUs (AMD EPYC).", "rev-vdW-DF2 single point on a slab in our DFT code, with a search for lower electronic states, 3 runs (96 to 112 atoms): 30 to 673 s each on 16 vCPUs (AMD EPYC).", "r²SCAN+rVV10 single point on a slab in our DFT code, with a search for lower electronic states, 2 runs (96 to 112 atoms): 206 to 367 s each on 16 vCPUs (AMD EPYC).", "optB88-vdW single point on a slab in our DFT code, with a search for lower electronic states, 2 runs (96 to 112 atoms): 52 to 106 s each on 16 vCPUs (AMD EPYC).", "RPBE single point on a slab in our DFT code, with a search for lower electronic states, 2 runs (96 to 112 atoms): 39 to 73 s each on 16 vCPUs (AMD EPYC).", "searches for saddles and their ends with a learned potential, and not DFT (112 atoms): 9 s on one shared H100.", "rev-vdW-DF2 force constants of an adsorbate by finite differences in our DFT code, 3 runs (112 atoms): 705 to 1,246 s each on 16 vCPUs (AMD EPYC)."]}